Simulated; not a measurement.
{"formula": "Tl2MnTeO6", "space_group": "P-31c", "property": "relaxed structure and formation energy", "method": {"name": "r²SCAN+U+rVV10 (U = 1.7 eV on Mn)", "program": "our DFT code", "known_error": "On oxides and halides with a U in our tests, it missed measured formation enthalpies by 0.03 eV per atom and volumes by 2% on average. Its competing phases and elements may have used any of our builds. Put on one zero, their energies agreed within 0.13 meV per atom in nine of ten, but about one magnetic run in fifty ended in another state."}, "notes": ["A learned potential took the relaxation's first steps, and DFT finished it. No distortion of lower symmetry was looked for, except any that an order of spins or orbitals brings, so the crystal may be unstable against one.", "The values with spin–orbit coupling rest on a further run, with no atom moved and the spins started along c. All the others leave it out. In our tests on six compounds, our DFT code and VASP differed by 0.01 eV per atom on average in the coupling's effect on the formation energy.", "The hull is built from a list of measured and predicted phases of these elements, in the same method. Most of those were relaxed by a learned potential and then loosely by DFT, which in a few left the potential's cell as it was.", "The energies of the metals with a U, and of O₂, F₂ and Cl₂, each have a shift that is fitted to measured formation enthalpies.", "The formation energy is relative to hcp Tl, Mn's fitted energy, trigonal Te and O₂'s fitted energy.", "Our list of phases has no other structure of this formula, so none was compared.", "Its gap is called direct or indirect in the zone of the magnetic cell, which is twice as large as the crystal's primitive cell and folds its bands.", "In our tests on oxides, the gap in r²SCAN with a U missed measured ones by 0.5 eV on average, and was about as often too wide as too narrow.", "r²SCAN+U+rVV10 can choose the wrong magnetic order, or give one to a crystal that really has none."], "values": {"formation_energy_eV_per_atom": -1.35, "energy_above_hull_meV_per_atom": 0, "band_gap_eV": 1.08, "gap_is_direct": false, "least_direct_gap_eV": 1.4, "density_g_per_cm3": 7.03, "volume_Å3_per_atom": 16.22, "magnetic_order": "antiferromagnetic", "kind_of_order_is_decided_in_this_method": true, "net_moment_μB_per_formula_unit": 0.0, "formation_energy_with_spin_orbit_eV_per_atom": -1.312, "band_gap_with_spin_orbit_eV": 1.02, "dimensions_of_bonding": 2, "is_polar": false, "nearest_neighbours_Å": {"Mn–O": 1.91, "Te–O": 1.93, "Tl–O": 2.49}, "neighbours": {"Tl": "3 O at 2.49 Å [TlO₃ trigonal pyramid]", "Mn": "6 O at 1.91 Å [MnO₆ octahedron, angles 80 to 97°]", "Te": "6 O at 1.93 Å [TeO₆ octahedron, angles 79 to 97°]", "O": "1 Mn at 1.91 Å, 1 Te at 1.93 Å (Mn–O–Te 100°) and 1 Tl at 2.49 Å"}, "shortest_distances_of_other_pairs_Å": {"Tl–Tl": 3.52, "Tl–Mn": 3.95}, "lowest_mixture_of_other_formulas": [{"formula": "Tl2TeO4", "space_group": "C2/c", "share_of_atoms": 0.6, "formation_energy_eV_per_atom": -1.081, "structure_is_from": "our own calculations"}, {"formula": "TlMn6O12", "space_group": "C2/m", "share_of_atoms": 0.271, "formation_energy_eV_per_atom": -1.829, "structure_is_by_analogy": true}, {"formula": "Mn2TeO6", "space_group": "P312", "share_of_atoms": 0.064, "formation_energy_eV_per_atom": -1.668, "structure_is_from": "our own calculations"}, {"formula": "Tl2TeO6", "space_group": "P321", "share_of_atoms": 0.064, "formation_energy_eV_per_atom": -1.052, "structure_is_from": "the Materials Project"}], "energy_above_that_mixture_meV_per_atom": -30}, "structure": {"cell": {"a": 5.101, "c": 14.402}, "sites": [["Tl", "4f", "1/3", "2/3", 0.5668], ["Mn", "2c", "1/3", "2/3", 0.25], ["Te", "2a", 0, 0, 0.25], ["O", "12i", 0.0484, 0.3369, 0.1757]], "relaxed_in": "r²SCAN+U+rVV10 (U = 1.7 eV on Mn)", "before_relaxation": {"source": "a guess, made by putting other elements into another crystal's structure, and relaxing or resizing it with learned potentials", "space_group": "P-31c", "cell": {"a": 5.109, "c": 14.794}, "sites": [["Tl", "4f", "1/3", "2/3", 0.5712], ["Mn", "2c", "1/3", "2/3", 0.25], ["Te", "2a", 0, 0, 0.25], ["O", "12i", 0.0507, 0.338, 0.1778]]}}, "notes_on_the_results": {"notes": ["Through its 3 O, Tl shares corners with 3 Mn and 3 Te. Through its 6 O, Mn shares edges with 3 Te, and corners with 6 Tl. Through its 6 O, Te shares edges with 3 Mn, and corners with 6 Tl.", "The strongest bonds, judged by their lengths, form layers, and the shortest contact between those is Tl–Tl at 3.52 Å.", "The relaxed crystal is itself among the listed phases, one built by analogy with a form of Tl₂GeTeO₆.", "Occupations of the d shells' natural orbitals, out of 1 for each spin, with U = 1.7 eV on Mn: Mn, majority 0.99 × 3, 0.49 × 2 and minority 0.32 × 2, 0.13 × 2, 0.10."]}, "run_times": {"relaxation_and_ground_state": ["The learned potential PET-OMat, first guess at the structure, which DFT may not use (20 atoms): 8 s on 4 vCPUs (Intel Xeon).", "Our DFT code, r²SCAN+U+rVV10 single point (20 atoms, 48 k-points, spin-polarised): 24 s on 4 vCPUs (Intel Xeon).", "Our DFT code, r²SCAN+U+rVV10 single point, 8 runs (spin-polarised): from 5 s (20 atoms, 75 k-points, light settings) to 39 s (40 atoms, 36 k-points, light settings) on 16 vCPUs, summing to 2.6 min.", "Our DFT code, r²SCAN+U+rVV10 relaxation, 4 runs (spin-polarised): from 9 s (20 atoms, 147 k-points, 2 steps) to 38 s (20 atoms, 75 k-points, 7 steps) on 16 vCPUs, summing to 88 s.", "Our DFT code, r²SCAN+U+rVV10 single point (20 atoms, 75 k-points, light settings): 30 s on 4 vCPUs (Intel Xeon).", "Our DFT code, r²SCAN+U+rVV10 single point with band energies, 3 runs (40 atoms, spin-polarised): from 36 s (12 k-points, bands at 14 k-points) to 73 s (96 k-points, bands at 15 k-points) on 16 vCPUs, summing to 3.0 min.", "Our DFT code, r²SCAN+U+rVV10+SOC single point with band energies (40 atoms, 12 k-points, bands at 14 k-points): 40 s on 16 vCPUs (AMD EPYC).", "Together these used 2.1 vCPU-hours."]}}